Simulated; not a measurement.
{"formula": "GeSi15", "space_group": "P1", "property": "orbital make-up of the electronic states", "method": {"name": "r²SCAN, with Löwdin's projections of the states", "program": "our DFT code", "known_error": "In our tests on 61 crystals, our DFT code and VASP agreed within 0.05 eV on a centre and 1 point on a share nine times in ten, but another choice of orbitals often changes a share by 10 to 60% of itself, and typically moves a centre by 0.1 eV, or by 0.3 for an early metal's d and 0.7 for a metal's p."}, "notes": ["Our DFT code projects the states on free atoms' orbitals, made orthogonal by Löwdin's method, and our own script averages over energy, so counts and shares are approximate.", "A shell's centre is the mean energy of the middle 80% of its filled states, over all its element's atoms, and its marks are the means around their 10% and 90% points. Its count includes its share of the bonds, so a formally empty shell has one too.", "Energies are from the valence-band top, and states are counted down to −17 eV. A shell may have gaps between its marks, so its centre is a mean and needn't be a level. Weight in a distant band can pull a mark far out, and the centre too.", "The shares of the highest filled and the lowest empty state are means over any states that are degenerate with them. Those within 0.3 eV can differ, since a flatter band nearby can outweigh that state."], "caution": "Some of these results are doubtful; see the notes after them.", "structure": {"cell": {"a": 8.628, "b": 9.451, "c": 9.45, "alpha": 70.53, "beta": 68.59, "gamma": 68.58}, "sites": [["Ge", "1a", 0, 0, 0], ["Ge", "1a", 0.2509, 0.3141, 0.8117], ["Si", "1a", 0.0006, 0.7513, 0.7488], ["Si", "1a", 0.0007, 0.0014, 0.7457], ["Si", "1a", 0.0007, 0.7504, 0.4994], ["Si", "1a", 0.25, 0.0633, 0.3113], ["Si", "1a", 0.2501, 0.3132, 0.5586], ["Si", "1a", 0.2512, 0.0629, 0.5605], ["Si", "1a", 0.2506, 0.5631, 0.0625], ["Si", "1a", 0.2512, 0.5674, 0.8116], ["Si", "1a", 0.2509, 0.8128, 0.3128], ["Si", "1a", 0.254, 0.8108, 0.0634], ["Si", "1a", 0.5003, 0.1252, 0.1252], ["Si", "1a", 0.5004, 0.3755, 0.124], ["Si", "1a", 0.5001, 0.6249, 0.3754], ["Si", "1a", 0.5, 0.3757, 0.3737], ["Si", "1a", 0.5008, 0.8763, 0.6247], ["Si", "1a", 0.5016, 0.6266, 0.6242], ["Si", "1a", 0.5016, 0.875, 0.8746], ["Si", "1a", 0.504, 0.1233, 0.8754], ["Si", "1a", 0.7469, 0.9364, 0.1905], ["Si", "1a", 0.7496, 0.4391, 0.9369], ["Si", "1a", 0.7494, 0.1887, 0.4371], ["Si", "1a", 0.7493, 0.6875, 0.1875], ["Si", "1a", 0.7506, 0.9382, 0.438], ["Si", "1a", 0.7506, 0.1888, 0.6863], ["Si", "1a", 0.7508, 0.4383, 0.6869], ["Si", "1a", 0.7511, 0.6883, 0.9367], ["Si", "1a", 0.997, 0.2532, 0.0022], ["Si", "1a", 0.9994, 0.2514, 0.2508], ["Si", "1a", 1, 0.5011, 0.4987], ["Si", "1a", 0.9998, 0.5014, 0.2493]], "relaxed_in": "r²SCAN", "starting_structure": "a calculated one from the Open Quantum Materials Database"}, "values": {"filled_shells": {"Ge 4s": {"electrons_per_atom": 1.3, "centre_eV": -9.28, "lower_mark_eV": -11.7, "upper_mark_eV": -5.0}, "Ge 4p": {"electrons_per_atom": 2.8, "centre_eV": -3.51, "lower_mark_eV": -8.5, "upper_mark_eV": -1.2}, "Si 3p": {"electrons_per_atom": 2.8, "centre_eV": -3.68, "lower_mark_eV": -8.6, "upper_mark_eV": -1.3}}, "shares_within_0.3_eV_of_the_valence_band_top_percent": {"Si 3p": 89, "Ge 4p": 7, "the rest": 4}, "shares_within_0.3_eV_of_the_conduction_band_bottom_percent": {"Si 3p": 53, "Ge 4s": 3, "Ge 4p": 3, "the rest": 42}, "shares_of_the_highest_filled_state_percent": {"Si 3p": 89, "Ge 4p": 7, "the rest": 4}, "shares_of_the_lowest_empty_state_percent": {"Si 3p": 53, "Ge 4p": 3, "Ge 4s": 3, "the rest": 42}}, "ground_state": {"method": "r²SCAN", "program": "our DFT code", "energy_above_hull_meV_per_atom": 2, "magnetic_order": "none"}, "notes_on_the_results": {"notes": ["The rest of the states lies in shells that aren't named, such as most elements' outer s, or in no orbital, as between the atoms. At the conduction-band bottom it is so large that the named shells are a poor description.", "The remaining notes are on the crystal's structure and ground state.", "At its size, the gap in r²SCAN is typically 20 to 40% too narrow, by our tests, and can be under half the real one."]}, "run_times": {"this_property": ["Our DFT code, r²SCAN single point with density of states (32 atoms, 4×4×4 k-mesh, 7×7×7 k-mesh for the density of states): 4.4 min on 16 vCPUs (AMD EPYC)."]}}